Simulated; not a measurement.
{"series": "Mo in place of Al at the grain boundaries of Al3Sc (L12)", "what_changes": "the boundary", "about": "These values are gathered from the members' own records, and the series may have further members that aren't given here. A pair of members is compared in the methods that have both. The methods disagree on it if two put it in opposite orders, each by more than any stated margin, and it's otherwise too close to tell if one is within that margin. Signs are counted likewise. A percentage is null where the mean size is within the margin. Agreement between methods doesn't show that they're right.", "quantities": [{"quantity": "segregation energy, in eV: the guest's lowest form at the boundary less its lowest in the bulk, so negative where it's bound", "methods_and_checks": ["r²SCAN relaxations, from a learned potential's search, with the other methods as single points on those structures, scaled to their own lattices. They're at 0 K, with one guest in a small periodic cell. A guest is kept to its named sort of site, in the bulk too, though it may prefer another. In our tests on 6 cases in conducting compounds, twice the area moved the lowest segregation energy by 0.03 eV on average (3% of the mean size, and at most 0.05 eV), and the change in the work of separation by 0.02 eV on average (2% of the mean size, and at most 0.03 eV). Harder searches on other potentials found a form over 0.05 eV lower, in the bulk or at the boundary, in 1 of 20 random cases, and on the faces in 1 of 20. The wider cells were of NiAl, RuAl and TiN, the searches were in those, ZrN and TaN, and neither had a silicide or an antisite. Too few measurements could be compared to pass or fail our segregation energies in conducting compounds. Against the only one, a loosely measured free energy in NiAl, r²SCAN bound the guest too strongly, by 438% of the measured size."], "members": [{"member": "Σ11 (113)[1-10] symmetric tilt boundary", "r²SCAN": -0.15, "PBEsol": -0.08, "RPBE": -0.03}, {"member": "Σ5 (210)[001] symmetric tilt boundary", "r²SCAN": -0.85, "PBEsol": -0.79, "RPBE": -0.75}, {"member": "Σ3 (112)[1-10] symmetric tilt boundary", "r²SCAN": -0.82, "PBEsol": -0.62, "RPBE": -0.57}, {"member": "Σ5 (310)[001] symmetric tilt boundary", "r²SCAN": -1.57, "PBEsol": -1.48, "RPBE": -1.38}], "agreement": {"margin": 0.05, "all methods": {"on_each_member's_sign": {"agree": 3, "disagree": 0, "too_close_to_tell": 1}, "on_each_pair's_order": {"agree": 5, "disagree": 0, "too_close_to_tell": 1}}, "PBEsol against r²SCAN": {"on_each_member's_sign": {"agree": 4, "disagree": 0}, "on_each_pair's_order": {"agree": 5, "disagree": 0, "too_close_to_tell": 1}, "mean_difference": 0.105, "mean_absolute_difference_as_percent_of_the_mean_size": 12.4, "mean_absolute_difference_in_changes_between_members_as_percent_of_their_mean_size": 10.3}, "RPBE against r²SCAN": {"on_each_member's_sign": {"agree": 3, "disagree": 0, "too_close_to_tell": 1}, "on_each_pair's_order": {"agree": 5, "disagree": 0, "too_close_to_tell": 1}, "mean_difference": 0.165, "mean_absolute_difference_as_percent_of_the_mean_size": 19.5, "mean_absolute_difference_in_changes_between_members_as_percent_of_their_mean_size": 12.1}}}, {"quantity": "change in the ideal work of separation, in eV for each guest, when the boundary is parted into two free faces, with the guest in its lowest form on or just under either face", "methods_and_checks": ["r²SCAN relaxations, from a learned potential's search, with the other methods as single points on those structures, scaled to their own lattices. They're at 0 K, with one guest in a small periodic cell. A guest is kept to its named sort of site, in the bulk too, though it may prefer another. In our tests on 6 cases in conducting compounds, twice the area moved the lowest segregation energy by 0.03 eV on average (3% of the mean size, and at most 0.05 eV), and the change in the work of separation by 0.02 eV on average (2% of the mean size, and at most 0.03 eV). Harder searches on other potentials found a form over 0.05 eV lower, in the bulk or at the boundary, in 1 of 20 random cases, and on the faces in 1 of 20. The wider cells were of NiAl, RuAl and TiN, the searches were in those, ZrN and TaN, and neither had a silicide or an antisite. Too few measurements could be compared to pass or fail our changes to cohesion in conducting compounds. r²SCAN had the right sign for 0 of 2 guests that mechanical tests find to strengthen NiAl's boundaries, or for 2 of 2 with the guest left where the cut finds it. No other compound was checked."], "members": [{"member": "Σ11 (113)[1-10] symmetric tilt boundary", "r²SCAN": 0.31, "PBEsol": 0.24, "RPBE": 0.26}, {"member": "Σ5 (210)[001] symmetric tilt boundary", "r²SCAN": 0.55, "PBEsol": 0.55, "RPBE": 0.56}, {"member": "Σ3 (112)[1-10] symmetric tilt boundary", "note": "In r²SCAN, on the faces, the cell without the guest is magnetic, which may be an artefact. ", "r²SCAN": 0.5, "PBEsol": 0.46, "RPBE": 0.37}, {"member": "Σ5 (310)[001] symmetric tilt boundary", "r²SCAN": 1.01, "PBEsol": 0.97, "RPBE": 0.93}], "agreement": {"margin": 0.05, "all methods": {"on_each_member's_sign": {"agree": 4, "disagree": 0}, "on_each_pair's_order": {"agree": 5, "disagree": 0, "too_close_to_tell": 1}}, "PBEsol against r²SCAN": {"on_each_member's_sign": {"agree": 4, "disagree": 0}, "on_each_pair's_order": {"agree": 5, "disagree": 0, "too_close_to_tell": 1}, "mean_difference": -0.0375, "mean_absolute_difference_as_percent_of_the_mean_size": 6.3, "mean_absolute_difference_in_changes_between_members_as_percent_of_their_mean_size": 9.8}, "RPBE against r²SCAN": {"on_each_member's_sign": {"agree": 4, "disagree": 0}, "on_each_pair's_order": {"agree": 5, "disagree": 0, "too_close_to_tell": 1}, "mean_difference": -0.0625, "mean_absolute_difference_as_percent_of_the_mean_size": 11.4, "mean_absolute_difference_in_changes_between_members_as_percent_of_their_mean_size": 20.9}}}]}